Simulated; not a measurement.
{"formula": "PdS2", "space_group": "Pbca", "property": "a calculation that gave no result", "of": {"calculation": "the study of a defect in DD-RSH-CAM", "settings": {"put": "vacancy", "on": "S"}}, "method": {"name": "the study of a defect in DD-RSH-CAM, for the crystal as relaxed in r²SCAN+rVV10", "program": "dft"}, "caution": "The crystal's structure or ground state is in some doubt; see the notes after the results.", "structure": {"cell": {"a": 5.479, "b": 5.562, "c": 7.511}, "sites": [["Pd", "4a", 0, 0, 0], ["S", "8c", 0.1049, 0.1104, 0.4175]], "relaxed_in": "r²SCAN+rVV10", "starting_structure": "a measured one from the Crystallography Open Database"}, "ground_state": {"method": "r²SCAN+rVV10", "program": "dft", "energy_above_hull_meV_per_atom": 0, "magnetic_order": "none"}, "notes_on_the_results": {"notes": ["In r²SCAN the crystal has almost no gap, so it has no permittivity from which to take a share of exact exchange.", "The remaining notes are on the crystal's structure and ground state.", "Learned potentials relaxed some other structures of this formula and put them higher, and DFT didn't calculate them, so one may still be lower.", "In r²SCAN+rVV10, a gap as narrow as this crystal's is often half the real one, or less."]}}